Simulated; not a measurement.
{"formula": "Ba2Cu2In", "space_group": "C2/c", "property": "optical response and colour of a metal", "method": {"name": "r²SCAN", "program": "dft", "known_error": "In our tests on 21 metals, its reflectance near 633 nm missed the measured one by 4 percentage points in the median, but by 19 to 28 in copper, TiN and AuAl₂, and in an earlier test by 38 in VN."}, "notes": ["The spectrum is that of independent particles, without local fields or spin–orbit coupling. The free electrons' damping isn't calculated, but taken as 0.1 eV. The transitions between bands are smeared by 0.1 eV, and their lifetimes, which would smooth peaks and dips, are left out.", "A reflectance is a flat surface's at normal incidence, and the colour is that of its mirror reflection in daylight. They and ε are means over polarisations. The film is free-standing and has that mean ε, and the sunlight is AM1.5G. The sphere is far smaller than the wavelength, and a value for a range is a mean over photon energy.", "r²SCAN puts the filled d bands of Cu too high, so any transitions from them begin too low, in a true metal by some tenths of an eV.", "The lowest plasmon is taken as the first energy at which ε₁ rises through zero with an ε₂ under 2, or under 5 if that zero is sharp. The strongest peak of energy loss can lie far higher. Over 8 eV ε₁ often grazes zero, so the plasmon can be many eV wide, and another zero could have counted. Its energy hasn't been tested against measurement."], "structure": {"cell": {"a": 10.688, "b": 6.264, "c": 8.723, "beta": 104.41}, "sites": [["Ba", "8f", 0.1463, 0.1503, 0.1439], ["Cu", "8f", 0.1467, 0.3556, 0.4959], ["In", "4e", 0, 0.6287, 0.25]], "relaxed_in": "r²SCAN", "starting_structure": "a calculated one from the Alexandria database"}, "values": {"unscreened_plasma_energy_of_free_electrons_eV": 2.57, "least_unscreened_plasma_energy_over_polarisations_eV": 2.31, "polarisation_of_plasmon_and_onset": "in the direction in which the crystal conducts best", "lowest_plasmon_eV": 9.11, "interband_onset_eV": null, "reflectance_percent": {"450 nm": 45, "550 nm": 59, "633 nm": 65, "650 nm": 66}, "permittivity_at_633_nm": {"ε1": -9.0, "ε2": 12}, "interband_ε2": {"0.5 eV": 62, "0.75 eV": 43, "1 eV": 41, "1.25 eV": 35, "1.5 eV": 24, "2 eV": 12, "3 eV": 6.8, "5 eV": 4.0}, "plasmonic_quality_−ε1/ε2_at_633_nm": 0.72, "colour_CIELAB": {"L*": 81, "a*": 1, "b*": 13, "C*": 13}, "sunlight_absorbed_by_an_opaque_piece_percent": 39, "daylight_through_a_10_nm_film_percent": 39, "width_of_hyperbolic_range_eV": 0.0, "absorption_of_a_small_sphere_in_water_um2_per_um3": {"400 to 700 nm": 29, "700 to 1350 nm": 4.8}, "mean_interband_ε2_from_800_to_2500_nm": 39}, "ground_state": {"method": "r²SCAN", "program": "dft", "energy_above_hull_meV_per_atom": 91, "magnetic_order": "none"}, "notes_on_the_results": {"notes": ["The free electrons' plasma energy is 2.57 eV (2.8 at 5° from a, 2.6 along b and 2.3 nearly perpendicular to the ab plane). The plasmon is given for light polarised in the direction in which the crystal conducts best. That polarisation's ε₁ first rises through zero at 0.58 eV, but with an ε₂ of 57 that is too damped to count as a plasmon. The lowest zero that is sharp, or has little loss, is the plasmon at 9.11 eV.", "For light polarised in the direction in which the crystal conducts best, the ε₂ of the transitions between bands is already over 1 at 0.3 eV, the lowest energy that is looked at, so no onset is given. A clear window, in which it stays under 1 just above the plasmon, is looked for only where the plasmon lies under 5 eV.", "At 633 nm, by axis, ε is −12 + 12i at 26° from a, −9.5 + 12i at 40° from c and −5.4 + 14i along b. Depending on the polarisation, the reflectance runs from 57 to 72%, a contrast of 15 points.", "The absorption of a small sphere of it in water has no strong, clear peak between 0.5 and 5 eV, but rises to 121 μm² per μm³ by 5 eV. The sphere's plasmon needs ε₁ near −3.5 and a small ε₂.", "From 2.95 eV to 3.75 eV, ε₁ is negative for one polarisation and positive for another, and that is the widest of several such stretches. But to count as hyperbolic it has to be larger in size than ε₂ in both, and no such range is 0.05 eV wide. Within that stretch it comes nearest at 3.40 eV, where ε is −3.3 + 6.0i at 4° from a and 0.46 + 7.2i nearly perpendicular to the ab plane."]}, "run_times": {"this_property": ["r²SCAN single point with independent-particle optics (10 atoms, 240 k-points, 169 bands, k·p interpolation between the k-points): 76 s on 16 vCPUs (Intel Xeon)."]}}